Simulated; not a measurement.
{"formula": "CaGaO(BO3)", "space_group": "Ccc2", "property": "surface energy and band edges", "of": {"face": "(1 1 0)", "termination": "Ca, with O at 0.15 Å and B at 0.74 Å beneath it as cut"}, "method": {"name": "r²SCAN on a slab, with HSE06 for the band edges that are marked so", "program": "dft", "known_error": "In our tests on ten faces, ionisation energies were on average 0.4 eV off in HSE06 and 0.8 in r²SCAN, and up to 1.1 and 1.7 too low (MgO), and seven faces' affinities 0.3 and 0.4 eV off on average, and up to 0.9 and 1.2; the surface energy is untested."}, "notes": ["The band edges are the crystal's own, and leave out the face's states in the gap.", "The cut breaks 11.7 Ca–O (2.31 to 2.35 Å) bonds per nm², for the two new faces together.", "The slab is bare and stoichiometric. A learned potential (PET-OMat) chose its cut and starting positions, from which r²SCAN relaxed it, with its middle held. A reconstruction may have been missed.", "The remaining notes are on the crystal's structure and ground state.", "The gap in r²SCAN is typically 20 to 30% too narrow, by our tests."], "values": {"surface_energy_J_per_m2": 0.71, "ionisation_energy_eV": 5.95, "electron_affinity_eV": 1.27, "ionisation_energy_hse06_eV": 6.76, "electron_affinity_hse06_eV": 0.91, "gap_at_face_eV": 4.38, "filled_surface_states_above_valence_top_eV": 0.3, "tensile_surface_stress_averaged_over_directions_N_per_m": 0.1, "outer_atoms_move_out_from_slab_middle_A": {"Ca": -0.36}}, "structure": {"cell": {"a": 8.302, "b": 15.485, "c": 5.846}, "sites": [["Ca", "8d", 0.1421, 0.0909, 0], ["Ga", "8d", 0.0178, 0.2941, 0.2731], ["B", "8d", 0.24, 0.3917, 0.5401], ["O", "8d", 0.0368, 0.2288, 0.0182], ["O", "8d", 0.129, 0.0569, 0.5735], ["O", "8d", 0.1528, 0.3701, 0.7333], ["O", "8d", 0.1971, 0.3641, 0.3229]], "relaxed_in": "r²SCAN", "starting_structure": "a measured one from the Crystallography Open Database", "slab": {"atoms": 84, "thickness_A": 22.0, "surface_cell": {"a": 5.85, "b": 8.79, "gamma": 90.0}}}, "ground_state": {"method": "r²SCAN", "program": "dft", "energy_above_hull_meV_per_atom": 10, "magnetic_order": "none"}, "run_times": {"this_property": ["The learned potential PET-OMat, first guess at the structure, which DFT may not use (28 atoms): 10 s on 4 vCPUs (Intel Xeon).", "The learned potential PET-OMat, screening and relaxations of candidate slabs, 4 runs: from 3.8 min (at most 128 atoms, 1 face) to 16 min (at most 128 atoms, 13 faces) on 16 vCPUs, summing to 30 min.", "r²SCAN relaxation in a fixed cell (56 atoms, 6 k-points, cell with vacuum, 5 steps): 40 s on 4 vCPUs (AMD EPYC 9R45).", "r²SCAN single point, 3 runs: from 27 s (28 atoms, 48 k-points) to 80 s (56 atoms, 12 k-points, cell with vacuum) on 4 vCPUs, summing to 2.3 min.", "r²SCAN relaxation in a fixed cell, 4 runs (cell with vacuum): from 24 s (56 atoms, 6 k-points, 5 steps) to 70 s (112 atoms, 3 k-points, 7 steps) on 16 vCPUs (AMD EPYC), summing to 2.7 min.", "r²SCAN single point, 5 runs (cell with vacuum): from 13 s (56 atoms, 6 k-points) to 60 s (112 atoms, 4 k-points) on 16 vCPUs (AMD EPYC), summing to 2.9 min.", "r²SCAN single point, 2 runs: 27 s (28 atoms, 36 k-points) and 40 s (56 atoms, 6 k-points, cell with vacuum) on 4 vCPUs (AMD EPYC).", "r²SCAN single point with band energies, 2 runs (84 atoms, 12 k-points, bands at 22 k-points, cell with vacuum): 95 s to 1.9 min each on 16 vCPUs (AMD EPYC).", "r²SCAN single point with band energies, 2 runs (28 atoms, bands at 1 k-point): 20 s (24 k-points) and 23 s (32 k-points) on 4 vCPUs (AMD EPYC).", "HSE06 single point with band energies (28 atoms, 24 k-points, bands at 1 k-point): 28 s on 16 vCPUs (AMD EPYC).", "HSE06 single point, 2 runs (56 atoms, 6 k-points, cell with vacuum): 76 to 84 s each on 16 vCPUs (AMD EPYC).", "Together these used 12 vCPU-hours.", "These runs were for 3 cuts of its faces together."]}}